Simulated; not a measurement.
{"step": "NbI5* + SiH3* → NbI4* + SiH3I*", "face": "NbSi₂(10-12)", "about": "Part of a network of reactions for the thermal atomic layer deposition of NbSi2 on itself. The slab was cut from the crystal at rev-vdW-DF2's lattice (a = 4.810, c = 6.607 Å), and is 7.6 Å thick, with its lowest 52% of atoms held and Si outermost. In rev-vdW-DF2 it had the lowest surface energy, by only 1 to 3%, of 24 endings of 6 low-index faces that aren't polar, each in its smallest cell, at chemical potentials midway between those of the film's equilibria with its two neighbouring solids. In rev-vdW-DF2's tests of this slab with Cl, CO and an adatom, a finer k-mesh than the energies' moved an energy of adsorption by up to 0.006 eV (0.5%), a wider cell (where the site was the same) by 0.01 eV (1.0%), and more held layers by 0.03 eV (2.5%), where the percentages are of those energies' mean size.", "method": "Plane-wave PAW DFT in our DFT code. rev-vdW-DF2 made the structures and vibrations, from starts that learned potentials proposed, and r²SCAN+rVV10, optB88-vdW and RPBE are single points on those structures. optB88-vdW is close kin to rev-vdW-DF2, so their agreement shows little, and RPBE has no dispersion, so it binds large fragments too weakly. A star marks what is adsorbed. Each fragment is alone in its cell on a clean face, where a film that grows is crowded and rough. Energies are electronic, with no zero-point energy unless they say so. The slab is Nb27Si60, with its lowest 45 atoms held, in a cell of 1.53 nm² by 25 Å, with a dipole correction. Its k-mesh is 2×2 shifted for structures and 3×3 shifted for energies, which are extrapolated from a Gaussian smearing of 0.2 eV. Each energy had a search for lower electronic states. rev-vdW-DF2's also tested for a magnet, and the other methods have spin only where it found one. Wavenumbers are with the slab held still, so by the reduced mass the stretch of a bond to one of its atoms is too low, by up to about half where that atom is much the lighter. Reactants and products are each at their lowest found, and apart, from runs that aren't among those timed here. For a metal complex that any cycle doses, a whole silane, H2, O2, O3 and N2O, that is only among the forms in which it lands from the gas. Atoms count as bonded within 1.22 times the sum of their covalent radii plus 0.1 Å, and hollows of different stacking aren't told apart.", "search": "The learned potential PET-MAD began 36 scans and 80 guesses with the bonds half made, and refined the lowest, which it also tried at 24 other places. Another learned potential climbed from 32 copies of the lowest tops. DFT tried 2 of the lowest paths, and a lower one may exist. Moves between sites and conformers are taken to be faster than the step. One calculator jumped between all these structures, which is the likely cause of any warning on its trajectory's energy.", "known_errors": ["Against 15 barriers of small molecules on Ru, Rh, Ir and NiAl, derived from measurements (three are those of functionals that match molecular beams, one of them RPBE), the mean absolute error was 0.41 eV (46% of the mean size) in rev-vdW-DF2, 0.50 (55%) in r²SCAN+rVV10, 0.35 (39%) in optB88-vdW and 0.16 (18%) in RPBE. On average rev-vdW-DF2 put the 7 from the gas 0.56 eV (77%) too low, the 5 splittings on the surface 0.29 eV (31%) too low and the 3 recombinations 0.28 eV (22%) too high. In rev-vdW-DF2, 29 differences between them of over 0.2 eV (0.87 on average) were 58% off, and 86% had the right sign. So rev-vdW-DF2 missed our pass mark (0.2 eV and 25%, with differences under 50% off and 85% right in sign). RPBE met it. Trends between faces are barely tested. No measured case had a halogen, a precursor or a large ligand, or was on Mo or a silicide.", "In all 26 whole reactions that were checked against tabulated enthalpies (of metal halides, carbonyls and RuO₄), all four methods put the way from the gaseous precursor to the film too far uphill, by a mean 1.6 to 1.9 eV a molecule (47% to 57% of the mean size). Their spread doesn't show this error, and how it's shared among the steps is unknown.", "A random 162 steps were searched again on PET-MAD alone, about three times as hard and from another seed. In rev-vdW-DF2 its top was over 0.1 eV lower (about 14% of a typical barrier) in 24, and that much higher in 11. Only 10 of the lower ones were converged saddles that lead to the products, and those were at most 0.5 eV lower.", "As a test of the program alone, VASP made r²SCAN+rVV10 single points on the same structures for 1099 steps of smaller fragments without spin. Its barriers differed from our DFT code's by a mean 0.004 eV (0.6% of their mean size), and by at most 0.03."], "outcome": "On the lowest proposed path DFT couldn't converge this step's saddle, so the barrier is only an estimate, which may be too high or too low. The top is no stationary point: DFT relaxed it with its reacting coordinates held where PET-MAD's path was highest, and with springs on any other bond within the adsorbate that was about to part. ", "reaction_energy_eV": {"rev-vdW-DF2": 0.0, "r²SCAN+rVV10": -0.31, "optB88-vdW": -0.02, "RPBE": -0.04, "range": "0.31 eV, of values near zero (0.31 eV without RPBE)", "signs": "too near zero to tell"}, "in_rev-vdW-DF2": {"apart": {"NbI5*": "Nb to 2 Nb and 4 Si; I to 1 Nb and 1 Si; I to 1 Nb; I to 1 Si (×2)", "SiH3*": "Si to 1 Nb and 1 Si; H to 1 Nb", "NbI4*": "Nb to 2 Nb and 4 Si; I to 1 Nb and 1 Si (×2); I to 1 Si; I to 1 Nb", "SiH3I*": "I to 1 Nb"}, "at_the_top": {"bonds_to_the_slab_Å": {"Nb1–Si(s)": [2.48, 2.52, 3.18], "Nb1–Nb(s)": [3.17, 3.31, 3.48], "I2–Si(s)": [2.79], "I2–Nb(s)": [3.06], "I3–Si(s)": [2.9], "I3–Nb(s)": [2.96, 3.18], "I4–Si(s)": [2.86], "I4–Nb(s)": [2.91], "I5–Nb(s)": [2.98], "I5–Si(s)": [3.01], "Si7–Si(s)": [2.43], "Si7–Nb(s)": [2.63], "H10–Si(s)": [1.68]}, "own_bonds_Å": {"Nb1–I2": 2.92, "Nb1–I4": 2.92, "Nb1–I5": 3.03, "Nb1–I6": 2.81, "I3–Si7": 3.08, "Si7–H8": 1.5, "Si7–H9": 1.49, "Si7–H10": 1.74}, "bader_charge_e": -1.19, "bader_charges_e": {"Nb1": 1.05, "I2": -0.34, "I3": -0.31, "I4": -0.35, "I5": -0.38, "I6": -0.47, "Si7": 1.52}, "work_function_eV": {"clean": 4.98, "with_it": 4.86}, "d_band_centre_of_the_bonded_atoms_when_clean_eV": 0.62, "largest_move_of_a_slab_atom_Å": 0.3, "wavenumbers_cm-1": "29i 17 29 34 43 46 68 73 78 80 86 96 98 99 110 116 176 183 191 193 289 367 462 569 731 881 1074 1410 2093 2130"}}, "notes": ["SiH3I* is taken as it lands from the gas, with no full bond from its Si to the slab. A form with one may be much lower, and may be the one in which it lands on another face."], "doubts": ["Some of these results are doubtful; see the notes after them."], "notes_on_the_results": {"doubts": ["NbI4* moves an atom of the slab by 0.95 Å, so it doesn't simply lie on the face as that was cut."]}, "run_times": ["a search for a fragment's poses with the learned potential PET-MAD (93 atoms): 840 s on 16 vCPUs (AMD EPYC).", "a search for a step's saddles with the learned potential PET-MAD (97 atoms): 4,288 s on 16 vCPUs (Intel Xeon).", "rev-vdW-DF2 search for a saddle and its ends in our DFT code, with the learned potential PET-MAD choosing the steps, 2 runs (97 atoms): 2,227 to 3,221 s each on 16 vCPUs (AMD EPYC, Intel Xeon).", "rev-vdW-DF2 relaxation of a slab in our DFT code (87 atoms): 33 s on 16 vCPUs (AMD EPYC).", "rev-vdW-DF2 single point on a slab in our DFT code, with a search for lower electronic states, 3 runs (87 to 97 atoms): 16 to 258 s each on 16 vCPUs (AMD EPYC).", "r²SCAN+rVV10 single point on a slab in our DFT code, with a search for lower electronic states, 2 runs (87 to 97 atoms): 89 to 226 s each on 16 vCPUs (AMD EPYC, Intel Xeon).", "optB88-vdW single point on a slab in our DFT code, with a search for lower electronic states, 2 runs (87 to 97 atoms): 48 to 129 s each on 16 vCPUs (AMD EPYC, Intel Xeon).", "RPBE single point on a slab in our DFT code, with a search for lower electronic states, 2 runs (87 to 97 atoms): 24 to 40 s each on 16 vCPUs (AMD EPYC).", "searches for saddles and their ends with a learned potential, and not DFT (97 atoms): 9 s on one shared H100.", "rev-vdW-DF2 force constants of an adsorbate by finite differences in our DFT code, 2 runs (97 atoms): 469 to 688 s each on 16 vCPUs (AMD EPYC, Intel Xeon)."]}